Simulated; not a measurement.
{"formula": "LiYbAlF6", "space_group": "P-31c", "property": "effective masses", "method": {"name": "r²SCAN without spin–orbit coupling or phonons, as the bare bands' conductivity masses, averaged over each edge's carriers at 300 K", "program": "The DFT code and BoltzTraP2 26.3.1", "known_error": "Our tests don't cover masses that fail their checks, or that are from a gap under 0.1 eV."}, "notes": ["Carrier masses, by BoltzTraP2 on the DFT code's bands in r²SCAN without spin–orbit coupling, whose gap is 0.25 eV. They are averaged over the carriers in all of a band edge's valleys at 300 K, with one relaxation time. The figures in these notes are only a guide, and aren't given as values.", "Values are capped at 50 mₑ. A heavier mass is only rough, and the interpolation's noise can make it far too light.", "r²SCAN puts ytterbium's filled 4f states too high, so the holes here may be theirs where a real crystal's aren't.", "The remaining notes are on the crystal's structure and ground state.", "r²SCAN binds trivalent Yb too weakly, by about 0.6 eV for each Yb atom beyond its usual error, and divalent YbCl₂ by 0.4, in our tests against measurement.", "r²SCAN puts ytterbium's filled 4f states too high, so the real gap may be much wider than r²SCAN's.", "With spin–orbit coupling a gap in r²SCAN is usually too narrow, so it needn't be nearer the real one than the gap without."], "caution": "Some of these results are doubtful; see the notes after them.", "structure": {"cell": {"a": 5.019, "c": 9.845}, "sites": [["Li", "2c", "1/3", "2/3", 0.25], ["Yb", "2b", 0, 0, 0], ["Al", "2d", "2/3", "1/3", 0.25], ["F", "12i", 0.0287, 0.3797, 0.6453]], "relaxed_in": "r²SCAN", "starting_structure": "a calculated one from the Materials Project"}, "values": {"electron_mass_mₑ": null, "hole_mass_mₑ": null}, "ground_state": {"method": "r²SCAN", "program": "dft", "energy_above_hull_meV_per_atom": 0, "magnetic_order": "none"}, "notes_on_the_results": {"notes": ["Electrons, whose edge lies at Γ: 0.57 mₑ in the ab plane and 0.56 along c, with a harmonic mean of 0.56. Their density-of-states mass, with all bands and valleys, is 0.56 mₑ. At the edge's own wavevector, the next band lies 1.69 eV higher. Among the states within 0.1 eV of the edge, that vertical distance falls to about 1.45 eV.", "Holes, whose edge lies at M: 4900 mₑ in the ab plane and 1700 along c, with a harmonic mean of 3000. Their band comes within 0.02 eV of that edge at Γ, where the gap counts as direct. Their density-of-states mass, with all bands and valleys, is 150 mₑ. Two bands meet at the edge.", "These masses aren't settled, since they fail our usual checks: the holes' interpolated slopes are too far from the calculated ones."]}, "run_times": {"this_property": ["r²SCAN single point with band energies, 7 runs (18 atoms, 144 k-points): from 7 s (bands at 40 k-points) to 19 s (bands at 320 k-points) on 16 vCPUs (AMD EPYC), summing to 80 s.", "r²SCAN single point with band energies (18 atoms, 144 k-points, bands at 26 k-points): 17 s on 4 vCPUs (AMD EPYC).", "BoltzTraP2, band interpolation and Boltzmann transport (18 atoms, 15 bands, 95 irreducible k-points): 8 s on 4 vCPUs (AMD EPYC).", "Together these used 23 vCPU-minutes."]}}